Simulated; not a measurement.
{"formula": "Mg2TiO4", "space_group": "P4_122", "property": "point defect", "of": {"defect": "Co on Mg's site", "site": ["Mg", "4a", 0, 0.2485, 0]}, "method": {"name": "r²SCAN supercell at one k-point, searched from several starting structures in PBEsol, corrected for its size, and set against HSE06's band edges", "program": "VASP 6.6.1, with our DFT code for the band edges and the permittivity, and pydefect 0.10.1 for the correction", "known_error": "Twenty-nine levels of Ti to Cu, nearly all in tetrahedral semiconductors, were 0.2 eV from measured ones on average, but both in gaps of over 3.5 eV were 0.8 too high; formation energies were 0.5 eV off for Schottky and Frenkel pairs, nearly all in halides, and a like calculation of neutral oxygen vacancies was 0.8 eV off."}, "notes": ["Only the nearest neighbours are listed, so longer bonds may be left out.", "The remaining notes are on the crystal's structure and ground state.", "In a wide-gap oxide of Ti, V, Nb, Ta, Mo or W, the gap in r²SCAN is typically 0 to 15% below the measured edge of absorption, by our tests."], "caution": "Some of these results are doubtful; see the notes after them.", "values": {"stable_charges": null, "transition_levels": null, "formation_energy_with_fermi_level_at_valence_band_top_eV": null, "formation_energy_with_fermi_level_in_mid_gap_eV": null}, "structure": {"cell": {"a": 5.978, "c": 8.396}, "sites": [["Mg", "4a", 0, 0.2485, 0], ["Mg", "4c", 0.2521, 0.2521, 0.375], ["Ti", "4b", 0.5, 0.2365, 0], ["O", "8d", 0.0266, 0.2627, 0.7523], ["O", "8d", 0.2607, 0.4831, 0.9834]], "relaxed_in": "r²SCAN", "starting_structure": "a calculated one from the Materials Cloud three-dimensional crystals database, as copied in the data set Massive Atomic Diversity"}, "ground_state": {"method": "r²SCAN", "program": "our DFT code", "energy_above_hull_meV_per_atom": 5, "magnetic_order": "none"}, "notes_on_the_results": {"notes": ["Charges from +3 to −1 were calculated, in a supercell of 112 atoms whose images lie 11.9 Å apart. There, at one mean-value k-point, away from Γ, VASP relaxed 23 defect structures with PBEsol, and then, with r²SCAN, the best at each charge that the defect held. A relaxation stops, often at its first step in the second functional, once it is predicted to gain under 4 meV more in the first or 8 meV in the second, and that gain is counted. One that runs out of steps may have up to 50 meV left. The size correction (after Kumagai and Oba) uses a static permittivity of 13.0 to 18.7 by axis. Of two sites it is on the one that is lowest at a charge of +1, by 2.28 eV in PBEsol. Its other charges were started only there, and on another site its levels may differ.", "The band edges are HSE06's, by our DFT code, 5.2 eV apart. Aligned by the mean electrostatic potential, HSE06's valence-band top lies 0.74 eV below r²SCAN's, and its conduction-band bottom 0.54 eV above r²SCAN's, whose gap is 3.95 eV with the supercell's settings. Unless it is said below, a deep level stays put while those edges move, so its depth changes by that edge's shift.", "The defect's levels aren't settled, since at a charge of 0 a run didn't finish or didn't settle.", "The study goes on without counting those runs of the defect, so none of the numbers below is settled. As the Fermi level rises through the gap, the defect's charge goes from +3 to +2, then +1, then 0, then −1. (+3/+2) lies 0.39 eV above the valence-band top and 4.84 eV below the conduction-band bottom. (+2/+1) lies 1.37 eV above the valence-band top and 3.86 eV below the conduction-band bottom. (+1/0) lies 2.84 eV above the valence-band top and 2.39 eV below the conduction-band bottom. (0/−1) lies 4.19 eV above the valence-band top and 1.04 eV below the conduction-band bottom.", "At a charge of +1, it has 6 O at 1.96 Å, where Mg had 6 O at 2.06 to 2.10 Å. At a charge of 0, with three unpaired electrons and 90% of the atoms' spin on one Co, it has 6 O at 2.08 to 2.13 Å, where Mg had 6 O at 2.06 to 2.10 Å. At a charge of +2, with one unpaired electron and 92% of the atoms' spin on one Co, it has 6 O at 1.90 to 1.93 Å, where Mg had 6 O at 2.06 to 2.10 Å. At a charge of +3, with two unpaired electrons and 75% of the atoms' spin on one Co, it has 6 O at 1.87 to 1.91 Å, where Mg had 6 O at 2.06 to 2.10 Å. At a charge of −1, with two unpaired electrons and 80% of the atoms' spin on one Co, it has 6 O at 2.12 to 2.20 Å, where Mg had 6 O at 2.06 to 2.10 Å.", "Formation energy, not settled: 0.11 eV with the Fermi level in mid-gap (−4.27 eV at the valence-band top and −0.70 eV at the conduction-band bottom), under the conditions of growth that favour the defect most, with chemical potentials, counted from the elements at 0 K, of 0.00 eV for Co and −3.56 eV for Mg, in equilibrium with elemental Co, solid MgTiO₃ from the Materials Project and solid Co₃O₄ from the Materials Project. Where the energy is below zero, the defect would form until it had moved the Fermi level. These energies put the crystal 5 meV per atom above its competing phases of other formulas, which is within the functional's error, so it is taken as level with them, which narrows the chemical potentials' range or fixes them.", "At a charge of +2 the defect can capture an electron from the conduction-band bottom, which frees 3.86 eV. Its luminescence isn't settled, since its levels aren't, so these numbers are only for information. The atoms then move, by 1.0 amu^½ Å in mass-weighted distance, and give 0.80 eV to phonons, so the emission peaks at 3.06 eV. Of that relaxation, 0.37 eV is the correction for the cell's size, mostly for the ions' polarisation beyond it. The motion and its forces are only those within the cell. By the forces that set off that motion, the phonons' mean energy is 76 meV, and so the Huang–Rhys factor is 11. That makes the band 0.58 eV wide at half its height in the cold, and 0.61 eV at 300 K. The two states' parabolas cross 2.9 eV up, which is the classical barrier to capture without light. Any error in HSE06's gap passes into these energies.", "At a charge of 0 at least one starting structure didn't settle, or rearranged the whole cell, and is left out. Where Co has a partly filled d or f shell, its levels are less sure, since r²SCAN misplaces such a shell."]}, "run_times": {"this_property": ["Our DFT code, r²SCAN single point (28 atoms, 36 k-points): 13 s on 4 vCPUs (AMD EPYC).", "Our DFT code, HSE06 single point (28 atoms, 32 k-points): 52 s on 16 vCPUs (AMD EPYC).", "Our DFT code, r²SCAN single point with band energies (28 atoms, 64 k-points, bands at 4 k-points): 22 s on 4 vCPUs (AMD EPYC).", "Our DFT code, r²SCAN DFPT Γ-point phonons, permittivity and Born charges with their ground state (28 atoms, 36 k-points, further k-points of its own for the field's response): 76 s on 16 vCPUs (AMD EPYC).", "pydefect, finite-size charge corrections, 27 runs: 2 to 4 s each on 4 vCPUs, summing to 65 s.", "Its runs, timed or not, include those on the perfect crystal, and any on an element, but not those behind its hull of competing phases."]}}